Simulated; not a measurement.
{"material": "amorphous Al₂Hf₂O₇ on GaAs", "family": "amorphous insulators on silicon, germanium and other cubic channels", "design": {"channel": "GaAs", "host": "Hf", "guest": "Al", "share": 0.5, "nitrogen": 0}, "what": "one periodic stack of amorphous Al₂Hf₂O₇ and GaAs(001), with two interfaces", "formula": "Al26Ga48Hf26As40O103", "method": "A stack is periodic, with two abrupt interfaces on GaAs(001), and has no native oxide, interlayer, hydrogen or fixed charge. Both of the channel's faces end in Ga. The insulator has just enough extra anions to take the electrons of the faces' cut bonds. The insulator was melted and quenched between the faces by the learned potential PET-MAD, with every mass set to 25 u, under restraints that keep the channel whole, its back bonds free of anions, the anions apart and the film unpolarised. Then r²SCAN relaxed it for up to about eight steps at one k-point, with the channel's inner planes held, and lined up the two sides by the potentials at their atoms. The insulator's edges are medians over 6 cells of the glass alone, which PET-MAD quenched and r²SCAN relaxed. They are from PBE0 with 1/ε∞ of exact exchange, in one snapshot of PET-MAD's zero-point and 300 K vibrations. The channel's edges are HSE06's at r²SCAN's lattice, with the valence edge raised as spin–orbit coupling raises r²SCAN's. The code is our DFT code, but for the channel's lattice and spin–orbit shift and the glass's ε∞, which are VASP's.", "check_against_measurements": {"summary": "This method failed its check, against internal photoemission from one group on 12 channels and photoemission from seven groups on silicon. Between channels, a change in the insulator's conduction edge over the channel's valence edge was 0.68 eV off (root mean square), where 0.5 was allowed and predicting no change gives 0.70. A change of insulator was 0.69 eV off for electrons, against 0.64, and 0.87 for holes, against 0.92. Without silica, both were about twice as far off as predicting no change. Against internal photoemission, the conduction edges of insulators other than silica lay 0.5 eV too low on silicon, on average, and 0.5 eV too high on germanium. Barriers for holes were 0.7 eV too high on average, and Al₂O₃'s and HfO₂'s on silicon 0.9 to 2.3 eV too high. Nine of the alloy channels weren't compared, SiGe among them. The channel's gap, which the barrier for electrons subtracts, is unchecked, as are the density, the permittivity and the bonds.", "properties": {}}, "caveats": ["The potential feels no long-range field, and it sets where the ions near the interface end up, and so the interface's dipole. Melting eight pairs again in r²SCAN moved their mean barriers by up to 0.7 eV, and the standard errors leave that out.", "A stack has a gap if r²SCAN gives it over 0.3 eV at its one k-point. The others are averaged in, and the mean is unsound if they are the majority.", "By our own rule, a cell is partly crystallised if its cations' strongest Bragg peak is over half a perfect crystal's. Glassy ones have 0.15 to 0.4 of it, and some lie between.", "The hybrid's gaps of these glasses can miss those of real films by about 2 eV either way. Silica's is 9.9 eV against a measured 8.9 (Afanas'ev and Stesmans, 2000)."], "against_photoemission": "This very pair wasn't compared. In the check's Al₂O₃ on GaAs, the insulator's conduction edge over the channel's valence edge is 0.12 eV below one group's measured value, and the barrier for holes is 1.19 eV above what follows from that group's gap of the insulator. In the check's AlLaO₃ on GaAs, the insulator's conduction edge over the channel's valence edge is 0.48 eV above one group's measured value, and the barrier for holes is 0.13 eV below what follows from that group's gap of the insulator. This design may miss by another amount.", "this_stack": {"electron_barrier_ev": 2.199, "hole_barrier_ev": 3.212, "r2scan_gap_at_one_k_point_ev": 1.858}, "mean_of_all_stacks": {"electron_barrier_ev": 2.198, "hole_barrier_ev": 3.213, "percent_with_a_gap": 100.0}, "partly_crystallised": false, "strongest_bragg_peak_of_the_cations": 0.191, "mean_atom_of_the_channel_faces": {"bonds_to_insulator_anions": 2.0, "bonds_to_insulator_cations": 0.312, "bonds_along_the_face": 0.0, "share_with_under_four_bonds": 0.0}, "largest_force_left_ev_angstrom": 0.047, "quench_ps": 13.8, "structure_from_learned_potential": {"lattice_angstrom": [[11.336, 0.0, 0.0], [0.0, 11.336, 0.0], [0.0, 0.0, 31.35]], "sites_fractional": [["Ga", 0.9649, 0.9859, 0.4406], ["Ga", 0.2673, 0.2833, 0.4566], ["Ga", 0.9836, 0.4856, 0.4623], ["Ga", 0.2694, 0.7752, 0.447], ["Ga", 0.4935, 0.9993, 0.4452], ["Ga", 0.7605, 0.284, 0.4533], ["Ga", 0.4738, 0.4949, 0.4576], ["Ga", 0.7707, 0.7667, 0.446], ["As", 0.1201, 0.3791, 0.4115], ["As", 0.3736, 0.1412, 0.408], ["As", 0.1217, 0.8783, 0.4045], ["As", 0.3748, 0.6265, 0.4071], ["As", 0.6184, 0.3883, 0.41], ["As", 0.8649, 0.1417, 0.4055], ["As", 0.629, 0.8787, 0.4043], ["As", 0.8895, 0.6244, 0.4084], ["Ga", 0.0049, 0.2549, 0.362], ["Ga", 0.2526, 0.007, 0.3621], ["Ga", 0.003, 0.7474, 0.3604], ["Ga", 0.2463, 0.4997, 0.3631], ["Ga", 0.5037, 0.2557, 0.3622], ["Ga", 0.7499, 0.0043, 0.3602], ["Ga", 0.5021, 0.7509, 0.3613], ["Ga", 0.7536, 0.5061, 0.3636], ["As", 0.125, 0.125, 0.3164], ["As", 0.375, 0.375, 0.3164], ["As", 0.125, 0.625, 0.3164], ["As", 0.375, 0.875, 0.3164], ["As", 0.625, 0.125, 0.3164], ["As", 0.875, 0.375, 0.3164], ["As", 0.625, 0.625, 0.3164], ["As", 0.875, 0.875, 0.3164], ["Ga", 0.0, 0.0, 0.2712], ["Ga", 0.25, 0.25, 0.2712], ["Ga", 0.0, 0.5, 0.2712], ["Ga", 0.25, 0.75, 0.2712], ["Ga", 0.5, 0.0, 0.2712], ["Ga", 0.75, 0.25, 0.2712], ["Ga", 0.5, 0.5, 0.2712], ["Ga", 0.75, 0.75, 0.2712], ["As", 0.125, 0.375, 0.226], ["As", 0.375, 0.125, 0.226], ["As", 0.125, 0.875, 0.226], ["As", 0.375, 0.625, 0.226], ["As", 0.625, 0.375, 0.226], ["As", 0.875, 0.125, 0.226], ["As", 0.625, 0.875, 0.226], ["As", 0.875, 0.625, 0.226], ["Ga", 0.0, 0.25, 0.1808], ["Ga", 0.25, 0.0, 0.1808], ["Ga", 0.0, 0.75, 0.1808], ["Ga", 0.25, 0.5, 0.1808], ["Ga", 0.5, 0.25, 0.1808], ["Ga", 0.75, 0.0, 0.1808], ["Ga", 0.5, 0.75, 0.1808], ["Ga", 0.75, 0.5, 0.1808], ["As", 0.125, 0.125, 0.1356], ["As", 0.375, 0.375, 0.1356], ["As", 0.125, 0.625, 0.1356], ["As", 0.375, 0.875, 0.1356], ["As", 0.625, 0.125, 0.1356], ["As", 0.875, 0.375, 0.1356], ["As", 0.625, 0.625, 0.1356], ["As", 0.875, 0.875, 0.1356], ["Ga", 0.9978, 0.9996, 0.091], ["Ga", 0.2502, 0.2529, 0.0899], ["Ga", 0.0035, 0.4942, 0.0898], ["Ga", 0.2534, 0.7515, 0.09], ["Ga", 0.5055, 0.9932, 0.0885], ["Ga", 0.751, 0.2537, 0.0905], ["Ga", 0.4945, 0.5066, 0.0894], ["Ga", 0.7492, 0.7551, 0.0881], ["As", 0.1396, 0.3849, 0.0427], ["As", 0.3776, 0.123, 0.0462], ["As", 0.1203, 0.8714, 0.0471], ["As", 0.38, 0.6368, 0.0422], ["As", 0.6266, 0.3846, 0.0453], ["As", 0.8837, 0.1347, 0.0466], ["As", 0.6323, 0.8809, 0.0369], ["As", 0.8842, 0.6288, 0.0474], ["Ga", 0.0297, 0.2422, 0.0019], ["Ga", 0.229, 0.0124, 0.0061], ["Ga", 0.0246, 0.7273, 0.9981], ["Ga", 0.2445, 0.5343, 0.9932], ["Ga", 0.5185, 0.2386, 0.0053], ["Ga", 0.7478, 0.0393, 0.9977], ["Ga", 0.5135, 0.7408, 0.9906], ["Ga", 0.7447, 0.5284, 0.0038], ["Hf", 0.6967, 0.045, 0.7314], ["Hf", 0.6381, 0.6439, 0.5369], ["Al", 0.0668, 0.0598, 0.7924], ["O", 0.8431, 0.8407, 0.8793], ["Hf", 0.4521, 0.9299, 0.6338], ["Hf", 0.3268, 0.7093, 0.8119], ["O", 0.7013, 0.2593, 0.805], ["O", 0.7139, 0.6625, 0.4842], ["O", 0.1549, 0.6355, 0.5776], ["O", 0.085, 0.0596, 0.6714], ["O", 0.972, 0.5882, 0.698], ["Al", 0.9165, 0.4187, 0.9201], ["Al", 0.5658, 0.2576, 0.6935], ["O", 0.848, 0.3233, 0.8812], ["Al", 0.8131, 0.7055, 0.8528], ["Hf", 0.9593, 0.4322, 0.6647], ["O", 0.882, 0.2721, 0.6526], ["O", 0.8558, 0.3953, 0.482], ["O", 0.787, 0.21, 0.7276], ["O", 0.0894, 0.2014, 0.8897], ["Al", 0.8277, 0.6455, 0.6186], ["O", 0.7966, 0.4598, 0.8043], ["O", 0.8304, 0.0324, 0.9465], ["Al", 0.8276, 0.9384, 0.8307], ["O", 0.817, 0.077, 0.8624], ["Al", 0.1565, 0.0624, 0.9249], ["O", 0.2684, 0.398, 0.5692], ["O", 0.9465, 0.352, 0.5584], ["O", 0.1213, 0.62, 0.9747], ["O", 0.5038, 0.5286, 0.5155], ["O", 0.2812, 0.0816, 0.8906], ["O", 0.5814, 0.3784, 0.7344], ["O", 0.1322, 0.7848, 0.6814], ["Hf", 0.3069, 0.174, 0.5676], ["O", 0.4186, 0.2908, 0.6752], ["Al", 0.5521, 0.2898, 0.7788], ["Hf", 0.2471, 0.909, 0.7123], ["Al", 0.662, 0.5588, 0.9245], ["O", 0.1448, 0.7215, 0.8107], ["Hf", 0.3468, 0.626, 0.7102], ["O", 0.6304, 0.6281, 0.9729], ["O", 0.12, 0.4156, 0.6347], ["O", 0.3537, 0.8059, 0.6711], ["Hf", 0.0321, 0.0185, 0.6108], ["O", 0.7525, 0.7325, 0.5798], ["Al", 0.13, 0.6769, 0.524], ["Hf", 0.5948, 0.1397, 0.5455], ["Hf", 0.8857, 0.5898, 0.7614], ["O", 0.5225, 0.0184, 0.918], ["Al", 0.9418, 0.8866, 0.5183], ["O", 0.5613, 0.4526, 0.905], ["O", 0.7938, 0.4882, 0.9468], ["O", 0.3044, 0.5898, 0.6459], ["O", 0.9425, 0.5421, 0.6102], ["O", 0.393, 0.2746, 0.789], ["O", 0.3464, 0.0298, 0.6754], ["O", 0.9565, 0.7589, 0.7467], ["O", 0.9485, 0.2931, 0.9534], ["O", 0.6857, 0.0153, 0.572], ["Hf", 0.6566, 0.5089, 0.7014], ["O", 0.2613, 0.7479, 0.5061], ["Al", 0.6812, 0.1255, 0.8369], ["Al", 0.9069, 0.9037, 0.926], ["O", 0.4786, 0.4398, 0.5977], ["Al", 0.6458, 0.7592, 0.7715], ["O", 0.3573, 0.5604, 0.7749], ["Hf", 0.6912, 0.3955, 0.8544], ["Hf", 0.0918, 0.5454, 0.8363], ["O", 0.5087, 0.6024, 0.7], ["O", 0.134, 0.8842, 0.6037], ["O", 0.54, 0.0583, 0.8289], ["O", 0.5417, 0.4118, 0.8193], ["Al", 0.3089, 0.1798, 0.6772], ["O", 0.8502, 0.8938, 0.4711], ["O", 0.7172, 0.5536, 0.641], ["O", 0.0119, 0.7584, 0.5108], ["Al", 0.6382, 0.4201, 0.6073], ["O", 0.7529, 0.7959, 0.8107], ["Al", 0.3109, 0.1525, 0.7733], ["O", 0.7435, 0.0292, 0.7935], ["O", 0.1308, 0.1279, 0.9773], ["O", 0.9254, 0.7952, 0.9617], ["O", 0.8264, 0.4431, 0.7222], ["O", 0.0243, 0.0111, 0.4956], ["Al", 0.8001, 0.3539, 0.5391], ["Hf", 0.8557, 0.3162, 0.7694], ["O", 0.0218, 0.9987, 0.9087], ["O", 0.9802, 0.9418, 0.8157], ["O", 0.6995, 0.2657, 0.5876], ["O", 0.2728, 0.0169, 0.5326], ["O", 0.3645, 0.8281, 0.5902], ["O", 0.6421, 0.3609, 0.6596], ["Hf", 0.3646, 0.4333, 0.8239], ["O", 0.9139, 0.9296, 0.5701], ["Al", 0.4204, 0.3854, 0.9223], ["Al", 0.5721, 0.1589, 0.9261], ["O", 0.2645, 0.226, 0.6264], ["O", 0.8565, 0.9951, 0.7139], ["Hf", 0.9195, 0.1606, 0.9058], ["O", 0.4516, 0.2581, 0.5439], ["Al", 0.4141, 0.4146, 0.5418], ["O", 0.5525, 0.1619, 0.7426], ["O", 0.3623, 0.3946, 0.482], ["O", 0.8567, 0.0601, 0.6338], ["Hf", 0.3166, 0.4132, 0.6351], ["Hf", 0.386, 0.925, 0.9091], ["O", 0.0232, 0.3201, 0.7118], ["Al", 0.7558, 0.1917, 0.6342], ["O", 0.9358, 0.6491, 0.8235], ["O", 0.2072, 0.2166, 0.5049], ["O", 0.4661, 0.2575, 0.9488], ["O", 0.7246, 0.5928, 0.8745], ["O", 0.8793, 0.7724, 0.649], ["O", 0.635, 0.2247, 0.8808], ["O", 0.2492, 0.9493, 0.9517], ["O", 0.7173, 0.6447, 0.7432], ["O", 0.0803, 0.5298, 0.5084], ["O", 0.7105, 0.4761, 0.5591], ["Hf", 0.0751, 0.4583, 0.5728], ["Hf", 0.2281, 0.7471, 0.6217], ["O", 0.1095, 0.1288, 0.5716], ["O", 0.6139, 0.8843, 0.643], ["Hf", 0.4756, 0.9332, 0.7962], ["O", 0.3363, 0.4726, 0.9531], ["O", 0.3845, 0.884, 0.4605], ["O", 0.4447, 0.0629, 0.5882], ["O", 0.5348, 0.7822, 0.534], ["O", 0.2554, 0.461, 0.7079], ["O", 0.7129, 0.2379, 0.508], ["O", 0.6425, 0.1533, 0.9777], ["O", 0.2778, 0.5759, 0.8523], ["O", 0.0205, 0.4715, 0.7774], ["O", 0.0199, 0.4955, 0.8887], ["O", 0.1219, 0.9434, 0.7579], ["O", 0.6433, 0.1317, 0.6682], ["O", 0.4474, 0.7888, 0.9412], ["O", 0.5189, 0.0278, 0.5029], ["O", 0.3642, 0.8652, 0.8452], ["Al", 0.229, 0.2087, 0.8643], ["Al", 0.983, 0.7436, 0.6905], ["Hf", 0.7646, 0.9027, 0.6098], ["O", 0.1961, 0.1394, 0.812], ["Hf", 0.1594, 0.3692, 0.7471], ["Hf", 0.3957, 0.8818, 0.5264], ["O", 0.5979, 0.8947, 0.747], ["O", 0.3084, 0.7751, 0.7497], ["O", 0.3359, 0.3266, 0.8767], ["O", 0.2369, 0.2071, 0.7274], ["Al", 0.1381, 0.0849, 0.5185], ["O", 0.5099, 0.7482, 0.7997], ["Al", 0.0456, 0.823, 0.7862], ["O", 0.9837, 0.1739, 0.7697], ["O", 0.3511, 0.008, 0.7606], ["O", 0.1916, 0.3898, 0.8118], ["Hf", 0.9445, 0.1395, 0.6987]]}, "structure_after_r2scan": {"lattice_angstrom": [[11.336, 0.0, 0.0], [0.0, 11.336, 0.0], [0.0, 0.0, 31.35]], "sites_fractional": [["Ga", 0.9585, 0.9766, 0.4407], ["Ga", 0.259, 0.2732, 0.4558], ["Ga", 0.9765, 0.4785, 0.462], ["Ga", 0.2623, 0.7672, 0.4458], ["Ga", 0.4892, 0.9886, 0.4456], ["Ga", 0.7529, 0.2759, 0.4536], ["Ga", 0.4653, 0.4869, 0.4577], ["Ga", 0.7625, 0.7558, 0.4462], ["As", 0.1146, 0.374, 0.4112], ["As", 0.3724, 0.1352, 0.4087], ["As", 0.1176, 0.875, 0.4039], ["As", 0.3706, 0.6203, 0.4067], ["As", 0.6131, 0.3838, 0.4104], ["As", 0.8621, 0.1366, 0.4066], ["As", 0.6256, 0.8724, 0.4042], ["As", 0.8853, 0.6185, 0.4085], ["Ga", 0.0011, 0.2508, 0.3617], ["Ga", 0.2509, 0.0045, 0.362], ["Ga", 0.9988, 0.7437, 0.3602], ["Ga", 0.2423, 0.4949, 0.3627], ["Ga", 0.5007, 0.252, 0.3621], ["Ga", 0.747, 0.0008, 0.3603], ["Ga", 0.498, 0.7466, 0.361], ["Ga", 0.7497, 0.5017, 0.3635], ["As", 0.125, 0.125, 0.3164], ["As", 0.375, 0.375, 0.3164], ["As", 0.125, 0.625, 0.3164], ["As", 0.375, 0.875, 0.3164], ["As", 0.625, 0.125, 0.3164], ["As", 0.875, 0.375, 0.3164], ["As", 0.625, 0.625, 0.3164], ["As", 0.875, 0.875, 0.3164], ["Ga", 0.0, 0.0, 0.2712], ["Ga", 0.25, 0.25, 0.2712], ["Ga", 0.0, 0.5, 0.2712], ["Ga", 0.25, 0.75, 0.2712], ["Ga", 0.5, 0.0, 0.2712], ["Ga", 0.75, 0.25, 0.2712], ["Ga", 0.5, 0.5, 0.2712], ["Ga", 0.75, 0.75, 0.2712], ["As", 0.125, 0.375, 0.226], ["As", 0.375, 0.125, 0.226], ["As", 0.125, 0.875, 0.226], ["As", 0.375, 0.625, 0.226], ["As", 0.625, 0.375, 0.226], ["As", 0.875, 0.125, 0.226], ["As", 0.625, 0.875, 0.226], ["As", 0.875, 0.625, 0.226], ["Ga", 0.0, 0.25, 0.1808], ["Ga", 0.25, 0.0, 0.1808], ["Ga", 0.0, 0.75, 0.1808], ["Ga", 0.25, 0.5, 0.1808], ["Ga", 0.5, 0.25, 0.1808], ["Ga", 0.75, 0.0, 0.1808], ["Ga", 0.5, 0.75, 0.1808], ["Ga", 0.75, 0.5, 0.1808], ["As", 0.125, 0.125, 0.1356], ["As", 0.375, 0.375, 0.1356], ["As", 0.125, 0.625, 0.1356], ["As", 0.375, 0.875, 0.1356], ["As", 0.625, 0.125, 0.1356], ["As", 0.875, 0.375, 0.1356], ["As", 0.625, 0.625, 0.1356], ["As", 0.875, 0.875, 0.1356], ["Ga", 0.9992, 0.9977, 0.0913], ["Ga", 0.2512, 0.2509, 0.0899], ["Ga", 0.0053, 0.4918, 0.0901], ["Ga", 0.2545, 0.7492, 0.0902], ["Ga", 0.5065, 0.9914, 0.0887], ["Ga", 0.7522, 0.2515, 0.0905], ["Ga", 0.4967, 0.5035, 0.0896], ["Ga", 0.7497, 0.7532, 0.0885], ["As", 0.1386, 0.3806, 0.0425], ["As", 0.3771, 0.1195, 0.0465], ["As", 0.1188, 0.8663, 0.0477], ["As", 0.3793, 0.6306, 0.043], ["As", 0.6273, 0.3802, 0.0453], ["As", 0.8832, 0.1301, 0.0468], ["As", 0.6318, 0.8754, 0.0374], ["As", 0.8841, 0.625, 0.0484], ["Ga", 0.0295, 0.2347, 0.0023], ["Ga", 0.2292, 0.0065, 0.0072], ["Ga", 0.0235, 0.721, 0.999], ["Ga", 0.2446, 0.5275, 0.9936], ["Ga", 0.5182, 0.2339, 0.0057], ["Ga", 0.7469, 0.0323, 0.9987], ["Ga", 0.5139, 0.7313, 0.9921], ["Ga", 0.7465, 0.5229, 0.0046], ["Hf", 0.6923, 0.0353, 0.7333], ["Hf", 0.6285, 0.6322, 0.5384], ["Al", 0.0657, 0.0532, 0.7932], ["O", 0.8451, 0.8287, 0.8801], ["Hf", 0.4431, 0.9158, 0.6332], ["Hf", 0.3223, 0.6951, 0.813], ["O", 0.6965, 0.2458, 0.806], ["O", 0.709, 0.6565, 0.4871], ["O", 0.1627, 0.6152, 0.5762], ["O", 0.0758, 0.0506, 0.668], ["O", 0.9713, 0.576, 0.699], ["Al", 0.9129, 0.4065, 0.9202], ["Al", 0.5584, 0.251, 0.6925], ["O", 0.843, 0.3109, 0.8822], ["Al", 0.8116, 0.6939, 0.8536], ["Hf", 0.9283, 0.4249, 0.6634], ["O", 0.8536, 0.2587, 0.648], ["O", 0.8449, 0.3922, 0.4819], ["O", 0.789, 0.1941, 0.7301], ["O", 0.0899, 0.1873, 0.8907], ["Al", 0.8346, 0.6376, 0.6197], ["O", 0.7893, 0.448, 0.8054], ["O", 0.8299, 0.0232, 0.9478], ["Al", 0.8265, 0.9269, 0.8317], ["O", 0.814, 0.0638, 0.8641], ["Al", 0.1559, 0.0529, 0.9261], ["O", 0.2534, 0.3715, 0.568], ["O", 0.9316, 0.3408, 0.5592], ["O", 0.1229, 0.6163, 0.9759], ["O", 0.4945, 0.5177, 0.5159], ["O", 0.2827, 0.0709, 0.8925], ["O", 0.5818, 0.3654, 0.7349], ["O", 0.1298, 0.772, 0.6821], ["Hf", 0.2966, 0.1638, 0.5673], ["O", 0.4065, 0.2767, 0.6761], ["Al", 0.55, 0.2765, 0.7791], ["Hf", 0.2465, 0.8931, 0.7135], ["Al", 0.6606, 0.5477, 0.9257], ["O", 0.1403, 0.7086, 0.8101], ["Hf", 0.3406, 0.6076, 0.7117], ["O", 0.6301, 0.6184, 0.9743], ["O", 0.1071, 0.3996, 0.6341], ["O", 0.3498, 0.7909, 0.6705], ["Hf", 0.0274, 0.9972, 0.6092], ["O", 0.741, 0.7149, 0.5842], ["Al", 0.1273, 0.6608, 0.5241], ["Hf", 0.5824, 0.1274, 0.5458], ["Hf", 0.881, 0.5776, 0.7614], ["O", 0.5208, 0.006, 0.9201], ["Al", 0.9363, 0.8701, 0.5174], ["O", 0.5596, 0.4419, 0.9059], ["O", 0.7934, 0.4786, 0.9482], ["O", 0.2941, 0.5721, 0.6481], ["O", 0.9478, 0.5398, 0.6072], ["O", 0.3914, 0.2585, 0.7892], ["O", 0.3409, 0.0139, 0.6753], ["O", 0.953, 0.7485, 0.7476], ["O", 0.9468, 0.2821, 0.9537], ["O", 0.6861, 0.0313, 0.5837], ["Hf", 0.6513, 0.4996, 0.7024], ["O", 0.2557, 0.7357, 0.5049], ["Al", 0.6791, 0.1128, 0.8381], ["Al", 0.9049, 0.8932, 0.9271], ["O", 0.4547, 0.4252, 0.5951], ["Al", 0.6424, 0.7477, 0.7735], ["O", 0.3572, 0.5478, 0.7752], ["Hf", 0.686, 0.3842, 0.8548], ["Hf", 0.0864, 0.5299, 0.8356], ["O", 0.503, 0.5925, 0.6996], ["O", 0.1196, 0.8574, 0.6021], ["O", 0.5394, 0.0421, 0.8299], ["O", 0.5365, 0.3981, 0.8197], ["Al", 0.3004, 0.1626, 0.6775], ["O", 0.8455, 0.8817, 0.4705], ["O", 0.7659, 0.5361, 0.6531], ["O", 0.0063, 0.7408, 0.5126], ["Al", 0.6066, 0.3894, 0.6029], ["O", 0.7497, 0.7855, 0.8124], ["Al", 0.3094, 0.1373, 0.7732], ["O", 0.7439, 0.0182, 0.7946], ["O", 0.1316, 0.1206, 0.9786], ["O", 0.9196, 0.7861, 0.9638], ["O", 0.8202, 0.4299, 0.7239], ["O", 0.0213, 0.9928, 0.4957], ["Al", 0.7903, 0.3509, 0.5372], ["Hf", 0.8541, 0.3048, 0.7711], ["O", 0.0214, 0.9866, 0.9111], ["O", 0.9785, 0.9334, 0.8157], ["O", 0.6686, 0.2519, 0.5876], ["O", 0.2718, 0.0046, 0.5313], ["O", 0.3528, 0.8171, 0.5898], ["O", 0.6135, 0.3708, 0.6577], ["Hf", 0.3589, 0.4178, 0.822], ["O", 0.8978, 0.914, 0.5684], ["Al", 0.4177, 0.3749, 0.9223], ["Al", 0.5693, 0.1474, 0.9272], ["O", 0.2553, 0.2074, 0.6268], ["O", 0.8466, 0.9838, 0.7115], ["Hf", 0.9183, 0.1487, 0.9066], ["O", 0.4421, 0.2449, 0.5413], ["Al", 0.3972, 0.4011, 0.5398], ["O", 0.5483, 0.1516, 0.7421], ["O", 0.3505, 0.388, 0.4815], ["O", 0.8576, 0.043, 0.6338], ["Hf", 0.2957, 0.3962, 0.6363], ["Hf", 0.3838, 0.9135, 0.9105], ["O", 0.0047, 0.3043, 0.7077], ["Al", 0.7393, 0.1563, 0.6257], ["O", 0.9314, 0.6342, 0.8237], ["O", 0.1978, 0.2025, 0.5031], ["O", 0.4636, 0.2476, 0.9494], ["O", 0.7227, 0.5823, 0.8759], ["O", 0.8805, 0.7684, 0.6492], ["O", 0.6308, 0.2116, 0.8816], ["O", 0.2484, 0.9393, 0.9536], ["O", 0.7128, 0.6337, 0.7453], ["O", 0.0751, 0.5151, 0.508], ["O", 0.6961, 0.464, 0.5627], ["Hf", 0.0672, 0.4418, 0.5723], ["Hf", 0.2237, 0.7288, 0.622], ["O", 0.106, 0.1083, 0.5705], ["O", 0.6053, 0.8696, 0.642], ["Hf", 0.4715, 0.918, 0.7981], ["O", 0.3375, 0.4628, 0.9545], ["O", 0.3807, 0.8723, 0.4599], ["O", 0.4379, 0.052, 0.5881], ["O", 0.53, 0.773, 0.538], ["O", 0.2428, 0.4412, 0.7107], ["O", 0.7046, 0.2312, 0.5086], ["O", 0.6403, 0.1453, 0.9791], ["O", 0.2719, 0.5602, 0.8517], ["O", 0.0088, 0.4518, 0.7778], ["O", 0.0178, 0.4807, 0.8885], ["O", 0.1197, 0.9347, 0.7579], ["O", 0.6386, 0.1277, 0.6683], ["O", 0.4451, 0.7782, 0.9432], ["O", 0.5202, 0.0089, 0.5036], ["O", 0.361, 0.8498, 0.8472], ["Al", 0.2294, 0.1948, 0.865], ["Al", 0.9813, 0.7315, 0.6918], ["Hf", 0.7598, 0.8856, 0.612], ["O", 0.1998, 0.1225, 0.8134], ["Hf", 0.1395, 0.3441, 0.7463], ["Hf", 0.3872, 0.8658, 0.5257], ["O", 0.5947, 0.8831, 0.7493], ["O", 0.3049, 0.7586, 0.75], ["O", 0.3322, 0.3161, 0.8769], ["O", 0.2287, 0.1868, 0.7278], ["Al", 0.1355, 0.0684, 0.517], ["O", 0.5067, 0.7339, 0.8013], ["Al", 0.0437, 0.8143, 0.7862], ["O", 0.9927, 0.1823, 0.7772], ["O", 0.3505, 0.9926, 0.7609], ["O", 0.1864, 0.376, 0.8095], ["Hf", 0.9262, 0.131, 0.6905]]}, "definitions": "The barrier for holes is the channel's valence edge less the insulator's, and that for electrons is the insulator's conduction edge less the channel's. By our own rule, the glass's valence edge passes over one filled level for every 20 anions, which in oxides usually puts it 0.2 to 0.7 eV under the highest, and with nitrogen can put it further. Its conduction edge passes over up to as many empty levels that are spread over fewer than ten atoms.", "run_times": ["r²SCAN and HSE06 on the channel's crystal in our DFT code (8 atoms): 46 s on 16 vCPUs (Intel Xeon).", "melt, quench and vibrations of the glass with PET-MAD, 6 runs (110 atoms): 1,183 to 3,055 s each on 4 vCPUs (AMD EPYC, Intel Xeon).", "r²SCAN relaxation of the glass in our DFT code, 6 runs (110 atoms): 103 to 421 s each on 16 vCPUs (AMD EPYC, Intel Xeon).", "levels of the glass in our DFT code, once with HSE06 and twice with dielectric-dependent PBE0, 6 runs (110 atoms): 289 to 497 s each on 16 vCPUs (AMD EPYC).", "melt and quench of the insulator on the channel with PET-MAD, 10 runs (243 atoms): 482 to 1,352 s each on 16 vCPUs (AMD EPYC, Intel Xeon).", "r²SCAN relaxation of the stack in our DFT code, 10 runs (243 atoms): 328 to 723 s each on 16 vCPUs (AMD EPYC, Intel Xeon)."]}